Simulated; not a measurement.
{"title": "CH₂CH(CH₃)₂* → H* + CH₂C(CH₃)₂(g), at the two atoms of one dimer (Ge–CH₂CH(CH₃)₂ and Ge–H) on otherwise H-covered Ge(001)-2×1", "sort": "β-hydride elimination", "process": "epitaxy on Ge from the vapour, or its doping, pretreatment or contamination", "equation": "CH₂CH(CH₃)₂* → H* + CH₂C(CH₃)₂(g)", "surface": "H-covered Ge(001)-2×1: rows of dimers, eight to a cell. Each dangling bond bears H, except at the reacting site. The site is the two atoms of one dimer (Ge and Ge), of which the first bears CH₂CH(CH₃)₂ and the second H. In the equation, * marks a group on the surface.", "series": [{"series": "β-hydride elimination, as the reaction changes (crystal: Ge; face: (001)-2×1; cover of the other sites: H; site: the two atoms of one dimer; other atom's group: H)", "what_changes": "the reaction", "here": "CH₂CH(CH₃)₂* → H* + CH₂C(CH₃)₂(g), at the two atoms of one dimer (Ge–CH₂CH(CH₃)₂ and Ge–H)"}, {"series": "β-hydride elimination, as the crystal changes (reaction: CH₂CH(CH₃)₂* → H* + CH₂C(CH₃)₂(g); face: (001)-2×1; cover of the other sites: H; site: the two atoms of one dimer; other atom's group: H)", "what_changes": "the crystal", "here": "Ge, at the two atoms of one dimer (Ge–CH₂CH(CH₃)₂ and Ge–H)"}, {"series": "β-hydride elimination, as the cover of the other sites changes (reaction: CH₂CH(CH₃)₂* → H* + CH₂C(CH₃)₂(g); crystal: Ge; face: (001)-2×1; other atom's group: H; at the two atoms of one dimer (Ge–CH₂CH(CH₃)₂ and Ge–H))", "what_changes": "the cover of the other sites", "here": "H"}], "method": {"slab": "The slab has 7 atomic layers, and was built at the bulk's r²SCAN+rVV10 lattice constants. Its lowest two layers are held, as is the underside's ending of H. The top's reconstruction and cover were chosen, and weren't tested against others. For this record DFT relaxed all but the 64 held atoms of the slab's 172 (Ge₁₁₂C₄H₅₆), in a periodic cell of 16.00 by 16.00 Å at 90° (2.56 nm²) that is 27.5 Å high.", "dft": "Plane-wave PAW DFT in our DFT code, with a cutoff of 510 eV (around which the plane waves fade out), the single k-point (0.25, 0.25), Gaussian smearing of 0.02 eV and a dipole correction. Each gas is one molecule in a box, at the same cutoff. Structures were converged on r²SCAN+rVV10's own forces, to 0.03 eV/Å unless a doubt says otherwise, by our optimiser, in which a learned potential only chooses the next point. Each energy is then a single point with a search for lower electronic states, magnetic ones included. The values in HSE06-D3(BJ), rev-vdW-DF2 and RPBE are such single points on r²SCAN+rVV10's structures, and not those methods' own minima or saddles. RPBE has no dispersion term, so can put a state that dispersion binds, as it does a large adsorbed molecule, far too high.", "search": "Paths were searched with the potential PET-MAD (PET-MAD-S 1.6, learned from r²SCAN without spin), with D3(BJ) added. From 1 choice of reacting atoms it relaxed 108 poses with the bonds half made, tried to climb from 14 of them to saddles, and drove the bonds from 10 other starts, and found 5 paths, repeats included. One of the lowest paths was then tried in DFT. Each saddle has a negative curvature in DFT, and was followed down on both sides. A lower path, or another reaction altogether, may exist.", "clusters": "A value “on a cluster” is the slab's in HSE06-D3(BJ), plus the named method's less HSE06-D3(BJ)'s on C4H18Ge4, which is cut from each structure around the reacting atoms, with H on its 8 cut bonds. A gas is its own cluster. Those runs are our DFT code's, all-electron and scalar-relativistic, with the functionals in x2c-TZVPPall with added diffuse functions, and with no counterpoise correction. CCSD(T) is on restricted Hartree–Fock orbitals, with a frozen core and frozen natural orbitals, in x2c-TZVPPall, and MP2 adds the step to x2c-QZVPPall with diffuse functions, without extrapolating. Whatever the cluster leaves out, such as most of a molecule's binding by dispersion, stays the hybrid's. As a test of the cut, the change from r²SCAN+rVV10 to HSE06-D3(BJ) in the barrier differs by 0.05 eV between cluster and slab, or 2% of that value.", "zero_point_terms": "They are harmonic, from the vibrations of 18 atoms at and around the reacting bonds, with all the others held. Each is for r²SCAN+rVV10's own states, and needn't suit a method whose value is between others.", "warnings": "The optimiser's points go through the program's interface for dynamics, which can warn of a trajectory's energy whenever the search jumps to an unrelated structure. A real change of electronic state at a given structure shows against its single point, and is then listed as a doubt."}, "known_errors": ["Too few measurements were found to check this sort of step. Against 2 barriers to ethylene's leaving from ethyl groups on Si(001), with and without Ge, with zero-point terms added and the lowest of our mechanisms for each, r²SCAN+rVV10 was off by 0.06 eV on average (3% of their mean size), and too high in 1. On the same structures the error was 0.17 eV (9%) in HSE06-D3(BJ), 0.16 eV (8%) in rev-vdW-DF2, 0.59 eV (31%) in RPBE. Both references rest on desorption peaks with an assumed prefactor, and are uncertain by about 15%.", "In 94 random steps of this kind, a second search with two to four times the tries found a path more than 0.1 eV lower, or one with no barrier, in 6, where barriers averaged 1.0 eV. Six slower ones hadn't ended, and neither search can find a mechanism that wasn't among its routes.", "On our structures, mostly of non-metals, VASP's single points repeated 133 of r²SCAN+rVV10's barriers to 0.008 eV on average (1% of their mean size), and 159 reaction energies to 0.012 eV (1%). A finer k-mesh moved such values by under 0.01 eV on average (under 1%), and by 0.17 eV at most.", "Energies are electronic ones, extrapolated to no smearing, with no zero-point, thermal or entropy terms and no spin–orbit coupling. They hold for this slab and coverage, and the slab's size wasn't varied for this case."], "reacting_bonds": {"site_and_mechanism": "the group's β H atom goes to the Ge atom that bore the alkyl", "bonds_to_form": ["H170–Ge11"], "bonds_to_break": ["C161–H170", "Ge11–C160"], "bonds_free_to_break_or_stay": ["Ge11–C161"]}, "outcome": "One saddle was found on the path.", "values": [{"quantity": "barrier", "definition": "The energy of the saddle less that of the surface before the step. The path itself starts 0.06 eV above the latter, and no barrier between those two was calculated.", "eV": {"r²SCAN+rVV10": 2.95, "CCSD(T) on a cluster": 3.41, "HSE06-D3(BJ)": 3.13, "rev-vdW-DF2": 2.69, "RPBE": 2.7, "ωB97M-V on a cluster": 3.31}, "agreement": "The slab's 3 methods with dispersion span 0.44 eV, or 15% of r²SCAN+rVV10's value.", "zero_point_term_to_add_eV": {"r²SCAN+rVV10": -0.19}}, {"quantity": "reverse barrier", "definition": "The energy of the saddle less that of the path's end.", "eV": {"r²SCAN+rVV10": 1.79, "CCSD(T) on a cluster": 2.28, "HSE06-D3(BJ)": 1.94, "rev-vdW-DF2": 1.64, "RPBE": 1.97, "ωB97M-V on a cluster": 2.2}, "agreement": "The slab's 3 methods with dispersion span 0.30 eV, or 17% of r²SCAN+rVV10's value.", "zero_point_term_to_add_eV": {"r²SCAN+rVV10": -0.03}}, {"quantity": "reaction energy", "definition": "The energy of the products apart less that of the surface before the step. It's negative where the step releases energy. The surface after was relaxed from this path's end, and may not be in its lowest form.", "eV": {"r²SCAN+rVV10": 1.4, "CCSD(T) on a cluster": 1.46, "HSE06-D3(BJ)": 1.53, "rev-vdW-DF2": 1.27, "RPBE": 0.53, "ωB97M-V on a cluster": 1.44}, "agreement": "The slab's 3 methods with dispersion agree on the sign, and span 0.26 eV, or 19% of r²SCAN+rVV10's value. RPBE, without dispersion, has the same sign as r²SCAN+rVV10.", "zero_point_term_to_add_eV": {"r²SCAN+rVV10": -0.19}}, {"quantity": "reaction energy before anything leaves", "definition": "The energy of the path's end less that of the surface before the step.", "eV": {"r²SCAN+rVV10": 1.15, "CCSD(T) on a cluster": 1.13, "HSE06-D3(BJ)": 1.19, "rev-vdW-DF2": 1.04, "RPBE": 0.73, "ωB97M-V on a cluster": 1.12}, "agreement": "The slab's 3 methods with dispersion agree on the sign, and span 0.15 eV, or 13% of r²SCAN+rVV10's value. RPBE, without dispersion, has the same sign as r²SCAN+rVV10.", "zero_point_term_to_add_eV": {"r²SCAN+rVV10": -0.16}}, {"quantity": "desorption energy of what leaves", "definition": "The energy of the products apart less that of the path's end. It includes the surface's relaxation afterwards, and no barrier to it was searched for.", "eV": {"r²SCAN+rVV10": 0.25, "CCSD(T) on a cluster": 0.33, "HSE06-D3(BJ)": 0.34, "rev-vdW-DF2": 0.23, "RPBE": -0.2, "ωB97M-V on a cluster": 0.33}, "agreement": "The slab's 3 methods with dispersion agree on the sign, and span 0.11 eV, or 44% of r²SCAN+rVV10's value. RPBE, without dispersion, has the opposite sign to r²SCAN+rVV10.", "zero_point_term_to_add_eV": {"r²SCAN+rVV10": -0.03}}], "rate_constants": {"about": "log₁₀ of rates in s⁻¹ over one saddle at one site, by harmonic transition-state theory. Each takes its method's energies, and r²SCAN+rVV10's quantum vibrations of the atoms that the zero-point terms cover, with those under 50 cm⁻¹ raised to that. The spread is that of the methods with dispersion. It isn't the whole error, since tunnelling, other paths, anharmonic motion and the other atoms' entropy are left out. None is given where a barrier is too low for the theory, or from a molecule that the method binds by under 3kT. They haven't been checked against measurements, and aren't rates of growth or etching.", "tables": [{"of": "From the surface before the step over the saddle.", "rates": [{"celsius": 300, "log10_per_second": {"r²SCAN+rVV10": -10.7, "CCSD(T) on a cluster": -14.8, "HSE06-D3(BJ)": -12.4, "rev-vdW-DF2": -8.4, "RPBE": -8.6, "ωB97M-V on a cluster": -13.9}, "spread_in_decades": 6.4}, {"celsius": 400, "log10_per_second": {"r²SCAN+rVV10": -7.0, "CCSD(T) on a cluster": -10.5, "HSE06-D3(BJ)": -8.4, "rev-vdW-DF2": -5.1, "RPBE": -5.2, "ωB97M-V on a cluster": -9.8}, "spread_in_decades": 5.4}, {"celsius": 500, "log10_per_second": {"r²SCAN+rVV10": -4.3, "CCSD(T) on a cluster": -7.3, "HSE06-D3(BJ)": -5.5, "rev-vdW-DF2": -2.6, "RPBE": -2.7, "ωB97M-V on a cluster": -6.7}, "spread_in_decades": 4.7}]}, {"of": "Backwards from the path's end over the saddle. The molecule can desorb instead, so this doesn't rank gases by how readily they react.", "rates": [{"celsius": 300, "log10_per_second": {"r²SCAN+rVV10": -3.6, "CCSD(T) on a cluster": -7.9, "HSE06-D3(BJ)": -5.0, "rev-vdW-DF2": -2.4, "RPBE": null, "ωB97M-V on a cluster": -7.2}, "spread_in_decades": 5.5}, {"celsius": 400, "log10_per_second": {"r²SCAN+rVV10": -1.4, "CCSD(T) on a cluster": -5.0, "HSE06-D3(BJ)": -2.5, "rev-vdW-DF2": -0.3, "RPBE": null, "ωB97M-V on a cluster": -4.4}, "spread_in_decades": 4.7}, {"celsius": 500, "log10_per_second": {"r²SCAN+rVV10": 0.3, "CCSD(T) on a cluster": -2.8, "HSE06-D3(BJ)": -0.6, "rev-vdW-DF2": 1.3, "RPBE": null, "ωB97M-V on a cluster": -2.3}, "spread_in_decades": 4.1}]}]}, "states": {"about": "All of these are r²SCAN+rVV10's, unless a key names another method. An atom's number is its place in the cell, and a bonded neighbour is any atom within about 1.3 times the sum of the covalent radii, which at a saddle can be a mere contact. Energies count from the surface before the step, with any arriving gas far away. An imaginary wavenumber is from DFT's curvature along a direction that the optimiser's model gave, so its size is a lower limit. Stiff vibrations are the harmonic ones above 1300 cm⁻¹, of the atoms around the reacting bonds alone. Bader's charges are left out where their basins were doubtful, and on a slab with covalent bonds between like atoms, where their signs can mislead. Löwdin's are on another scale, and are too positive by the electrons that their orbitals miss, as their mean shows. A slab's gap and edges are those of the whole thin slab at its k-points, surface states and underside included, so they aren't the material's own. Those points omit Γ, so they can overstate even the slab's gap, and serve only to compare states. Where a molecule has no bound empty level, its LUMO is a state of its box. The dipole is the whole cell's, and is positive where its positive end is on top.", "in_order": [{"state": "the surface before the step", "is": "a minimum", "energy_eV": 0.0, "lengths_Å": {"H170–Ge11": 3.0, "C161–H170": 1.1, "Ge11–C160": 1.98, "Ge11–C161": 2.98}, "bonded_neighbours_Å": {"Ge11": "C160 1.98, Ge27 2.45, Ge23 2.46, Ge12 2.50", "C160": "H172 1.09, H171 1.10, C161 1.53, Ge11 1.98", "C161": "H170 1.10, C166 1.53, C162 1.53, C160 1.53", "H170": "C161 1.10"}, "loewdin_charges_e": {"Ge11": 0.27, "C160": -0.47, "C161": -0.05, "H170": 0.15, "mean of all atoms": 0.03}, "gap_eV": {"r²SCAN+rVV10": 1.78, "HSE06-D3(BJ)": 2.17}, "band_edges_from_the_vacuum_eV": {"r²SCAN+rVV10": {"highest_filled": -5.01, "lowest_empty": -3.23}, "HSE06-D3(BJ)": {"highest_filled": -5.19, "lowest_empty": -3.01}}, "dipole_e_Å": 0.35}, {"state": "the path's start", "is": "a minimum", "energy_eV": 0.06, "lengths_Å": {"H170–Ge11": 2.99, "C161–H170": 1.1, "Ge11–C160": 1.98, "Ge11–C161": 2.98}}, {"state": "the saddle", "is": "a saddle", "energy_eV": 2.95, "lengths_Å": {"H170–Ge11": 1.68, "C161–H170": 1.99, "Ge11–C160": 2.14, "Ge11–C161": 2.53}, "angles_deg": {"C161–H170–Ge11": 87, "C160–Ge11–H170": 86, "C161–Ge11–H170": 52}, "imaginary_wavenumber_per_cm": 488, "bonded_neighbours_Å": {"Ge11": "H170 1.68, C160 2.14, Ge27 2.49, Ge12 2.51, Ge23 2.75", "C160": "H172 1.09, H171 1.09, C161 1.41, Ge11 2.14", "C161": "C160 1.41, C166 1.49, C162 1.49", "H170": "Ge11 1.68"}, "loewdin_charges_e": {"Ge11": 0.33, "C160": -0.44, "C161": 0.24, "H170": -0.14, "mean of all atoms": 0.03}, "gap_eV": {"r²SCAN+rVV10": 0.95, "HSE06-D3(BJ)": 1.31}, "dipole_e_Å": 0.93}, {"state": "the path's end", "is": "a minimum", "energy_eV": 1.15, "lengths_Å": {"H170–Ge11": 1.53, "C161–H170": 2.77, "Ge11–C160": 4.33, "Ge11–C161": 4.12}, "bonded_neighbours_Å": {"Ge11": "H170 1.53, Ge23 2.45, Ge27 2.45, Ge12 2.49", "C160": "H171 1.08, H172 1.08, C161 1.33", "C161": "C160 1.33, C166 1.50, C162 1.50", "H170": "Ge11 1.53"}, "loewdin_charges_e": {"Ge11": 0.1, "C160": -0.35, "C161": 0.1, "H170": -0.03, "mean of all atoms": 0.03}, "gap_eV": {"r²SCAN+rVV10": 1.78, "HSE06-D3(BJ)": 2.17}, "dipole_e_Å": 0.28}, {"state": "the surface after the step", "is": "a minimum", "lengths_Å": {"H170–Ge11": 1.54}, "stiff_vibrations_per_cm": [2048, 2054], "bonded_neighbours_Å": {"Ge11": "H170 1.54, Ge23 2.45, Ge27 2.45, Ge12 2.50", "H170": "Ge11 1.54"}, "loewdin_charges_e": {"Ge11": 0.1, "H170": -0.02, "mean of all atoms": 0.03}, "gap_eV": {"r²SCAN+rVV10": 1.78, "HSE06-D3(BJ)": 2.17}, "band_edges_from_the_vacuum_eV": {"r²SCAN+rVV10": {"highest_filled": -5.12, "lowest_empty": -3.34}, "HSE06-D3(BJ)": {"highest_filled": -5.29, "lowest_empty": -3.12}}, "dipole_e_Å": 0.2}, {"state": "the leaving gas", "is": "a molecule of C₄H₈", "bonded_neighbours_Å": {"C160": "H172 1.08, H171 1.08, C161 1.33", "C161": "C160 1.33, C166 1.50, C162 1.50"}, "loewdin_charges_e": {"C160": -0.36, "C161": 0.1, "mean of all atoms": 0.04}, "homo_lumo_gap_eV": {"r²SCAN+rVV10": 5.8, "HSE06-D3(BJ)": 6.16}}]}, "structures": {"about": "Positions in Å of the reacting groups and the atoms that hold them, with the vacuum along +z. The slab is periodic in its plane, so two bonded atoms may be printed a cell apart. The minima and saddles are r²SCAN+rVV10's.", "the path's start": "Ge11 8.72 7.98 15.38; Ge12 11.22 8.00 15.34; Ge23 8.12 6.01 14.05; Ge27 8.12 9.99 14.10; C160 8.07 7.82 17.24; C161 7.84 9.14 17.98; C162 6.51 9.76 17.58; H163 6.37 10.74 18.03; H164 6.42 9.88 16.49; H165 5.68 9.12 17.90; C166 7.89 8.92 19.49; H167 7.72 9.86 20.03; H168 7.11 8.22 19.80; H169 8.85 8.52 19.81; H170 8.65 9.83 17.72; H171 7.15 7.22 17.23; H172 8.83 7.21 17.75", "the saddle": "Ge11 8.98 8.32 15.63; Ge12 11.45 7.97 15.36; Ge23 8.11 6.16 14.18; Ge27 8.06 10.07 14.12; C160 8.00 7.45 17.32; C161 8.34 8.60 18.06; C162 7.35 9.69 18.23; H163 7.81 10.64 18.47; H164 6.71 9.80 17.36; H165 6.70 9.41 19.08; C166 9.52 8.58 18.97; H167 9.96 9.57 19.10; H168 9.17 8.23 19.95; H169 10.28 7.88 18.63; H170 9.37 9.58 16.68; H171 6.97 7.34 16.99; H172 8.53 6.53 17.51", "the path's end": "Ge11 8.76 8.00 15.33; Ge12 11.25 8.00 15.33; Ge23 8.12 6.00 14.09; Ge27 8.12 10.00 14.07; C160 5.98 5.90 17.90; C161 6.75 6.67 18.67; C162 6.36 8.07 19.05; H163 7.13 8.78 18.74; H164 5.42 8.36 18.59; H165 6.27 8.17 20.14; C166 8.06 6.19 19.23; H167 8.88 6.83 18.88; H168 8.06 6.26 20.32; H169 8.27 5.17 18.93; H170 8.24 8.02 16.77; H171 5.04 6.26 17.51; H172 6.27 4.89 17.65"}, "run_times": ["relaxations with the learned potential PET-MAD and D3(BJ) (172 atoms): 93 s on 8 vCPUs (AMD EPYC).", "search for the step's paths with the learned potential PET-MAD and D3(BJ) (172 atoms): 3,363 s on 16 vCPUs (AMD EPYC).", "r²SCAN+rVV10 relaxation in our DFT code, with the learned potential PET-MAD choosing the steps, 2 runs (160 to 172 atoms): 163 to 167 s each on 16 vCPUs (AMD EPYC).", "r²SCAN+rVV10 single point in our DFT code, with a search for lower electronic states, 5 runs (160 to 172 atoms): 285 to 603 s each on 16 vCPUs (AMD EPYC, Intel Xeon).", "r²SCAN+rVV10 search for saddles and their ends in our DFT code, with the learned potential PET-MAD choosing the steps (172 atoms): 3,512 s on 16 vCPUs (AMD EPYC).", "r²SCAN+rVV10 relaxation of a molecule in our DFT code, with the learned potential PET-MAD choosing the steps (12 atoms): 23 s on 8 vCPUs (AMD EPYC).", "r²SCAN+rVV10 single point of a molecule in our DFT code, with a search for lower electronic states (12 atoms): 42 s on 8 vCPUs (AMD EPYC 9755).", "rev-vdW-DF2 single point of a molecule in our DFT code, with a search for lower electronic states (12 atoms): 29 s on 8 vCPUs (AMD EPYC 9755).", "RPBE single point of a molecule in our DFT code, with a search for lower electronic states (12 atoms): 9 s on 8 vCPUs (AMD EPYC).", "HSE06-D3(BJ) single point of a molecule in our DFT code, with a search for lower electronic states (12 atoms): 19 s on 8 vCPUs (AMD EPYC).", "rev-vdW-DF2 single point in our DFT code, with a search for lower electronic states (172 atoms): 221 s on 16 vCPUs (AMD EPYC).", "RPBE single point in our DFT code, with a search for lower electronic states (172 atoms): 290 s on 16 vCPUs (Intel Xeon).", "HSE06-D3(BJ) single point in our DFT code, with a search for lower electronic states (172 atoms): 45 s on one H100.", "rev-vdW-DF2 single points on 3 structures in our DFT code, with a search for lower electronic states (172 atoms): 644 s on 16 vCPUs (AMD EPYC).", "RPBE single points on 3 structures in our DFT code, with a search for lower electronic states (172 atoms): 1,082 s on 16 vCPUs (Intel Xeon).", "HSE06-D3(BJ) single points on 3 structures in our DFT code, with a search for lower electronic states (172 atoms): 124 s on one H100.", "r²SCAN+rVV10 force constants by finite differences in our DFT code, 4 runs (160 to 172 atoms): 987 to 3,955 s each on 16 vCPUs (AMD EPYC).", "r²SCAN+rVV10 force constants by finite differences in our DFT code (12 atoms): 267 s on 8 vCPUs (AMD EPYC 9755).", "single points of a molecule or a capped cluster in HSE06-D3(BJ), ωB97M-V, r²SCAN+rVV10, in a triple-zeta basis, in our DFT code, 5 runs (12 to 26 atoms): 12 to 50 s each on 8 vCPUs (AMD EPYC 9755).", "CCSD(T) of a molecule or a capped cluster in a triple-zeta basis, with MP2 in a quadruple-zeta one, in our DFT code, 3 runs (26 atoms): 97 to 297 s each on 32 vCPUs (AMD EPYC).", "CCSD(T) of a molecule or a capped cluster in a triple-zeta basis, with MP2 in a quadruple-zeta one, in our DFT code (14 atoms): 39 s on 16 vCPUs (Intel Xeon).", "CCSD(T) of a molecule or a capped cluster in a triple-zeta basis, with MP2 in a quadruple-zeta one, in our DFT code (12 atoms): 21 s on 8 vCPUs (AMD EPYC)."]}